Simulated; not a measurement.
{"formula": "CaY2PuN4", "space_group": "P2/m", "property": "relaxed structure and formation energy", "method": {"name": "r²SCAN", "program": "dft", "known_error": "On compounds of Pa to Cm in our tests, with or without rVV10, it missed over 50 measured formation enthalpies by 0.07 to 0.08 eV per atom and 147 volumes by 2.2% on average."}, "notes": ["A learned potential took the relaxation's first steps, and DFT finished it. No distortion of lower symmetry was looked for, except any that an order of spins or orbitals brings, so the crystal may be unstable against one.", "The values with spin–orbit coupling rest on a further run, with no atom moved and the spins started along c. All the others leave it out. With Pa to Cm we haven't tested the coupling's effect on the formation energy against measurement, and it can differ much between functionals and between programs.", "The hull is built from a list of measured and predicted phases of these elements, in the same method. Most of those were relaxed by a learned potential and then loosely by DFT, which in a few left the potential's cell as it was.", "In our tests the cohesive energies of 22 transition metals missed by 0.4 eV per atom on average, and a compound carries its elements' errors in proportion.", "In our tests the cohesive energies of Th to Cm missed by up to 1 eV per atom.", "The density takes Pu's mass number as 244.", "A label such as Y1 counts that element's sites, in the structure's order.", "Our list of phases has no other structure of this formula, so none was compared.", "A partly filled 5f shell has several states in r²SCAN, and a calculation can end in one that is up to 0.1 eV per atom above the lowest, with another gap and another ranking of the magnetic orders. In our tests, r²SCAN's volumes for metals with moments on plutonium ran from 6% too small to 10% too large.", "The moments on plutonium are the spins alone, without the orbital moment, which opposes the spin and is usually as large or larger. The real moments on plutonium, and their order, may be quite different, and in many such metals they vanish.", "Plutonium has no stable isotope, so this crystal is radioactive.", "r²SCAN can give a metal moments that are too large, or that the real one lacks, and can choose the wrong order."], "caution": "Some of these results are doubtful; see the notes after them.", "values": {"formation_energy_eV_per_atom": -1.667, "energy_above_hull_meV_per_atom": 36, "cohesive_energy_eV_per_atom": 5.76, "band_gap_eV": 0.0, "states_at_fermi_level_per_eV_per_atom": 0.004, "unenhanced_sommerfeld_coefficient_mJ_per_K2_per_mol_of_atoms": 0.01, "density_g_per_cm3": 7.26, "volume_Å3_per_atom": 14.8, "magnetic_order": "ferromagnetic", "kind_of_order_is_decided_in_this_method": false, "net_moment_μB_per_formula_unit": 4.0, "formation_energy_with_spin_orbit_eV_per_atom": -1.685, "band_gap_with_spin_orbit_eV": 0.0, "states_at_fermi_level_with_spin_orbit_per_eV_per_atom": 0.007, "dimensions_of_bonding": 3, "is_polar": false, "nearest_neighbours_Å": {"Pu–N": 2.3, "Y–N": 2.38, "Ca–N": 2.47}, "neighbours": {"Ca": "6 N (2 at 2.47 and 4 at 2.53 Å) [CaN₆ octahedron]", "Y1": "6 N (4 at 2.46 and 2 at 2.55 Å), 6 Y (4 at 3.46 and 2 at 3.49 Å), 4 Ca at 3.46 Å and 2 Pu at 3.50 Å [YN₆ octahedron]", "Y2": "6 N (2 at 2.38 and 4 at 2.42 Å), 6 Y (4 at 3.46 and 2 at 3.49 Å), 4 Pu at 3.46 Å and 2 Ca at 3.50 Å [YN₆ octahedron]", "Pu": "6 N (2 at 2.30 and 4 at 2.48 Å), 4 Ca at 3.46 Å, 6 Y (4 at 3.46 and 2 at 3.50 Å) and 2 Pu at 3.49 Å [PuN₆ octahedron]", "N1": "3 Y (1 at 2.38 and 2 at 2.46 Å), 1 Ca at 2.47 Å and 2 Pu at 2.48 Å", "N2": "1 Pu at 2.30 Å, 3 Y (2 at 2.42 and 1 at 2.55 Å) and 2 Ca at 2.53 Å"}, "shortest_distances_of_other_pairs_Å": {"Ca–Ca": 3.49}, "lowest_mixture_of_other_formulas": [{"formula": "YN", "space_group": "Fm-3m", "share_of_atoms": 0.5, "formation_energy_eV_per_atom": -1.959, "structure_is_from": "the Materials Project"}, {"formula": "CaPuN2", "space_group": "R-3m", "share_of_atoms": 0.5, "formation_energy_eV_per_atom": -1.448, "structure_is_from": "Alexandria"}], "energy_above_that_mixture_meV_per_atom": 36}, "structure": {"cell": {"a": 5.98, "b": 3.492, "c": 5.974, "beta": 108.32}, "sites": [["Ca", "1a", 0, 0, 0], ["Y", "1e", 0.5, 0.5, 0], ["Y", "1g", 0.5, 0, 0.5], ["Pu", "1f", 0, 0.5, 0.5], ["N", "2m", 0.2561, 0, 0.7472], ["N", "2n", 0.2477, 0.5, 0.274]], "relaxed_in": "r²SCAN", "before_relaxation": {"source": "a calculated one from the Alexandria database", "space_group": "P2/m", "cell": {"a": 5.972, "b": 3.501, "c": 5.977, "beta": 108.39}, "sites": [["Ca", "1a", 0, 0, 0], ["Y", "1e", 0.5, 0.5, 0], ["Y", "1g", 0.5, 0, 0.5], ["Pu", "1f", 0, 0.5, 0.5], ["N", "2m", 0.2516, 0, 0.7434], ["N", "2n", 0.2432, 0.5, 0.2764]]}}, "notes_on_the_results": {"notes": ["The states at the Fermi level are averaged over about 0.1 eV. The mesh of k-points doesn't resolve so few, so they and the Sommerfeld coefficient are only rough.", "Through its 6 N, Ca shares edges with 2 Ca, 6 Y and 4 Pu, and corners with 6 Y. Through its 6 N, Y1 shares edges with 4 Ca, 6 Y and 2 Pu, and corners with 6 Pu. Through its 6 N, Y2 shares edges with 2 Ca, 6 Y and 4 Pu, and corners with 6 Ca. Through its 6 N, Pu shares edges with 4 Ca, 6 Y and 2 Pu, and corners with 6 Y.", "The formation energy is relative to fcc Ca, hcp Y (ferromagnetic in r²SCAN, unlike the real metal; the moments lower that metal by about 40 meV per Y atom), distorted δ-Pu (not its usual form, antiferromagnetic in r²SCAN, unlike the real metal) and N₂ molecules.", "The magnetic order is undecided, since the lowest states are too close to rank with confidence.", "Any gap is under 0.05 eV, as the valence and conduction bands touch or nearly do. DFT can miss strong correlation in the 5f bands of plutonium, so the real states at the Fermi level may be quite different.", "With spin–orbit coupling it has no gap, as the valence and conduction bands, of both spins together, touch. Without it there is none, as they overlap by at least 0.02 eV.", "Its bands, in r²SCAN, touch or overlap only slightly, and that functional can close a real gap."]}, "run_times": {"relaxation_and_ground_state": ["The learned potential PET-OMat, first guess at the structure, which DFT may not use (8 atoms): 9 s on 4 vCPUs (AMD EPYC).", "r²SCAN single point, 10 runs (spin-polarised): from 25 s (8 atoms, 80 k-points) to 78 s (8 atoms, 210 k-points, light settings) on 4 vCPUs (Intel Xeon), summing to 7.6 min.", "r²SCAN single point, 11 runs (spin-polarised): from 12 s (16 atoms, 105 k-points, light settings) to 3.9 min (32 atoms, 216 k-points) on 16 vCPUs (Intel Xeon), summing to 13 min.", "r²SCAN relaxation (8 atoms, 144 k-points, spin-polarised, 7 steps): 58 s on 16 vCPUs (Intel Xeon).", "r²SCAN single point with band energies, 5 runs (8 atoms, 864 k-points, spin-polarised): from 63 s (bands at 24 k-points) to 99 s (bands at 515 k-points) on 16 vCPUs (Intel Xeon), summing to 7.0 min.", "r²SCAN single point with density of states (8 atoms, 150 k-points, 1,200-point k-mesh for the density of states, spin-polarised): 46 s on 16 vCPUs (Intel Xeon).", "r²SCAN+SOC single point with density of states (8 atoms, 150 k-points, 1,200-point k-mesh for the density of states): 2.7 min on 16 vCPUs (Intel Xeon).", "r²SCAN+SOC single point with band energies (8 atoms, 150 k-points, bands at 15 k-points): 79 s on 16 vCPUs (Intel Xeon).", "Together these used 7.4 vCPU-hours."]}}